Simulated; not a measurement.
{"formula": "C13H13NO5", "space_group": "Pc", "property": "refractive index and optical absorption", "method": {"name": "r²SCAN+rVV10 by independent particles, moved to HSE06's gap, without excitons, local fields, phonons or spin–orbit coupling", "program": "dft", "known_error": "In our tests on three crystals of molecules or rare-gas atoms the refractive index was 6 to 9% too high, partly because their relaxed cells are denser than the measured ones."}, "notes": ["Local fields, which are strong in a molecule or a molecular ion, would lower the index most along its bonds, and can halve the birefringence, though they hardly changed a carbonate's.", "The onsets rest on HSE06's gap, which is too narrow in such crystals, and leave out excitons, which lower a real edge and so take back much of that error, or reverse it. In our two tests, that gap lay 0.3 and 0.4 eV above the measured edge of absorption.", "Coordinates of k are in the reciprocal axes of the conventional cell.", "The remaining notes are on the crystal's structure and ground state.", "In a crystal of molecules, the gap in r²SCAN+rVV10 was typically 35 to 45% narrower than by G₀W₀ in our tests."], "caution": "The crystal's structure or ground state is in some doubt; see the notes after the results.", "structure": {"cell": {"a": 10.036, "b": 7.665, "c": 7.868, "beta": 104.34}, "sites": [["C", "2a", 0, 0.0514, 0], ["C", "2a", 0.0387, 0.1237, 0.4817], ["C", "2a", 0.0584, 0.3527, 0.0849], ["C", "2a", 0.1022, 0.1801, 0.0671], ["C", "2a", 0.1753, 0.1682, 0.5296], ["C", "2a", 0.2413, 0.1296, 0.1166], ["C", "2a", 0.2763, 0.0413, 0.598], ["C", "2a", 0.5934, 0.2204, 0.0246], ["C", "2a", 0.6183, 0.2994, 0.7221], ["C", "2a", 0.6448, 0.251, 0.2186], ["C", "2a", 0.6796, 0.3184, 0.9214], ["C", "2a", 0.8622, 0.1027, 0.9546], ["C", "2a", 0.9222, 0.3931, 1.0373], ["H", "2a", 0.1336, 0.4508, 0.1426], ["H", "2a", 0.2068, 0.3009, 0.5124], ["H", "2a", 0.3182, 0.2269, 0.1711], ["H", "2a", 0.3833, 0.0805, 0.6361], ["H", "2a", 0.3897, 0.4564, 0.7862], ["H", "2a", 0.3924, 0.4446, 0.4557], ["H", "2a", 0.487, 0.2662, 0.9827], ["H", "2a", 0.5904, 0.0801, 1], ["H", "2a", 0.6125, 0.199, 0.4446], ["H", "2a", 0.6776, 0.4567, 0.9517], ["H", "2a", 0.7802, 0.0109, 0.9051], ["H", "2a", 0.8812, 0.5215, 1.0488], ["H", "2a", 0.9595, 0.2187, 0.4274], ["O", "2a", 0.33, 0.5058, 0.3599], ["O", "2a", 0.5061, 0.3753, 0.6641], ["O", "2a", 0.5695, 0.1744, 0.3122], ["O", "2a", 0.683, 0.2101, 0.635], ["O", "2a", 0.7478, 0.3363, 0.2828], ["N", "2a", 0.8259, 0.2672, 0.9725]], "relaxed_in": "r²SCAN+rVV10", "starting_structure": "a measured one from the Crystallography Open Database"}, "values": {"refractive_index_at_long_wavelengths": 1.77, "electronic_permittivity": 3.12, "refractive_index_at_589_nm": 1.83, "refractive_index_at_589_nm_by_polarisation": {"at 3° from c": 1.58, "along b": 1.9, "nearly perpendicular to the bc plane": 1.98}, "birefringence_at_long_wavelengths": 0.343, "birefringence_at_589_nm": 0.405, "abbe_number": 15, "onset_of_direct_absorption_at_1_per_μm_eV": 3.69, "onset_above_band_gap_eV": 0.04, "onset_of_direct_absorption_at_10_per_μm_eV": 3.72, "direct_absorption_at_589_nm_per_μm": 0, "efficiency_of_an_ideal_solar_cell_0.5_μm_thick_by_direct_absorption_percent": 0.6}, "ground_state": {"method": "r²SCAN+rVV10", "program": "dft", "energy_above_hull_meV_per_atom": 173, "magnetic_order": "none"}, "notes_on_the_results": {"notes": ["Every transition is moved up by 0.69 eV, which makes the least direct gap 3.69 eV, as in HSE06. The band gap in HSE06 is 3.65 eV, and without phonons nothing is absorbed between the two.", "The transition across r²SCAN+rVV10's least direct gap, at a point near k = (0, 0.1, 0), is weak: its Kane energy 2|p|²/m is 0.44 eV, as a mean over polarisations. The first transition at that point whose mean Kane energy is 1 eV or more lies 0.98 eV higher. But absorption is strong just above that gap, so the transition across the least direct gap doesn't describe the edge.", "Some polarisation reaches 1 per μm at 3.69 eV, and at 3.82 eV all of them do, a spread of 0.14 eV. The first polarisation lies along b and the last at 33° from a, 90° apart.", "Up to 11 eV, the mean ε₂, smoothed by 0.1 eV, has 7 peaks, of which the lowest in energy and the most prominent are 2.3 at 3.9 eV, 5.5 at 5.0 eV, 1.5 at 6.0 eV and 2.9 at 7.7 eV.", "The remaining notes are on the crystal's structure and ground state.", "The crystal's relaxation moved far from the starting structure.", "Its volume ends 6% smaller than in the measured structure from which it began. The calculation leaves out thermal and zero-point expansion."]}, "run_times": {"this_property": ["HSE06 single point with band energies (64 atoms, 18 k-points, bands at 7 k-points): 73 s on 32 vCPUs (Intel Xeon).", "r²SCAN+rVV10 single point with independent-particle optics (64 atoms, 30 k-points, 247 bands, k·p interpolation between the k-points): 30 s on 16 vCPUs (AMD EPYC).", "r²SCAN+rVV10 single point with independent-particle optics (64 atoms, 30 k-points, 1 k-point for the optics, 88 empty bands): 68 s on 16 vCPUs (Intel Xeon).", "Together these used 65 vCPU-minutes."]}}